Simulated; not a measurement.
{"formula": "Mg5In2Si2", "space_group": "Cmce", "property": "plasma frequency and Fermi velocity", "method": {"name": "r²SCAN", "program": "The DFT code and BoltzTraP2 26.3.1", "known_error": "In our tests on 28 metals, its plasma frequencies missed the measured ones by 13% in the median and were mostly too high, most of all in the magnets Fe and FeSn, at 1.7 and 2.6 times the measured."}, "notes": ["BoltzTraP2 interpolated the bands from 1670 irreducible k-points. The sums over the Fermi surface are at 300 K, without spin–orbit coupling. The plasma frequency is Drude's, unscreened. All electrons are taken to have one mean free path λ, which isn't calculated. Correlations that make electrons heavier are left out."], "values": {"plasma_frequency_eV": 4.31, "rms_fermi_velocity_1e5_m_per_s": 7.48, "resistivity_times_mean_free_path_1e-16_ohm_m2": 21.4, "lowest_plasma_frequency_eV": 2.8, "highest_plasma_frequency_eV": 4.96, "resistivity_times_mean_free_path_along_best_axis_1e-16_ohm_m2": 17.2, "resistivity_times_mean_free_path_along_worst_axis_1e-16_ohm_m2": 40.0}, "structure": {"cell": {"a": 16.694, "b": 6.757, "c": 6.752}, "sites": [["Mg", "4a", 0, 0, 0], ["Mg", "16g", 0.1198, 0.1807, 0.3186], ["In", "8d", 0.2322, 0, 0], ["Si", "8f", 0, 0.1219, 0.6216]], "relaxed_in": "r²SCAN", "starting_structure": "a calculated one from the Alexandria database"}, "ground_state": {"method": "r²SCAN", "program": "dft", "energy_above_hull_meV_per_atom": 77, "magnetic_order": "none"}, "notes_on_the_results": {"notes": ["The plasma frequency is 4.96 eV along c, 4.84 along b and 2.80 along a, with a root mean square of 4.31. On their own k-mesh, these sums have 0.27 states per eV and atom at the Fermi level.", "The resistivity times λ is 17.2 × 10⁻¹⁶ Ω m² along b, 17.5 along c and 40.0 along a, with a harmonic mean of 21.4."]}, "run_times": {"this_property": ["r²SCAN single point with band energies, 9 runs (18 atoms, 120 k-points): from 15 s (bands at 320 k-points) to 1.7 min (bands at 1,670 k-points) on 16 vCPUs, summing to 6.7 min.", "BoltzTraP2, band interpolation and Boltzmann transport, 5 runs (18 atoms, 6 bands): from 6 s (106 irreducible k-points) to 27 s (1,670 irreducible k-points) on 4 vCPUs (AMD EPYC), summing to 59 s.", "Together these used 1.9 vCPU-hours."]}}